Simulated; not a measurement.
{"formula": "CaMgAu2Ga2", "space_group": "P-3m1", "property": "Bader charges", "method": {"name": "r²SCAN, with Bader's analysis of the density", "program": "our DFT code", "known_error": "In our tests on over 100 crystals, our DFT code's and VASP's mean charges of an element differed by 0.01 e in the median, and by about 0.3 e at most, in perchlorates, where our DFT code's match a calculation with all the electrons."}, "notes": ["A Bader charge is not an oxidation state: in a salt it's usually smaller, and in an alloy it also counts how the atoms share the space.", "Our own script averages the atoms' charges, and gives any maximum of the density on a bond between two like atoms of a non-metal or metalloid to those atoms.", "Electrons between the atoms, as in an electride, count as an atom's unless the density has a maximum there.", "The values leave out spin–orbit coupling."], "values": {"mean_charges_e": {"Ca": 1.45, "Mg": 1.62, "Au": -1.54, "Ga": 0.01}, "mean_basin_volumes_Å3": {"Ca": 14.4, "Mg": 6.0, "Au": 30.4, "Ga": 19.5}}, "structure": {"cell": {"a": 4.431, "c": 7.075}, "sites": [["Ca", "1a", 0, 0, 0], ["Mg", "1b", 0, 0, 0.5], ["Au", "2d", "1/3", "2/3", 0.2976], ["Ga", "2d", "1/3", "2/3", 0.7128]], "relaxed_in": "r²SCAN", "starting_structure": "a calculated one from the Alexandria database"}, "ground_state": {"method": "r²SCAN", "program": "our DFT code", "energy_above_hull_meV_per_atom": 1, "magnetic_order": "none"}, "run_times": {"this_property": ["Our DFT code, r²SCAN single point with Bader charges (6 atoms, 847 k-points): 14 s on 4 vCPUs (AMD EPYC)."]}}